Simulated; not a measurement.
{"property": "XPS core-level shifts at a defect", "host": "β-Ga₂O₃", "formula": "Ga2O3", "space_group": "C2/m", "defect": "C on a site of O next to Cl on a site of O", "symbol": "C_O–Cl_O(+1)", "charge": 1, "series": ["Core-level shifts of Cl in β-Ga₂O₃", "Core-level shifts of C in β-Ga₂O₃", "Core-level shifts of the host's atoms around a guest on a site of O next to Cl on a site of O in β-Ga₂O₃"], "method": "Every value is calculated by DFT, and not measured, in the plane-wave PAW program VASP 6.6.1. The cell has 170 sites, on a lattice from r²SCAN in our DFT code, with one mean-value k-point, a cutoff of 410 eV, a finer grid for the density than usual and the PAW files C, Cl_GW, Ga_d_GW and O. The start is the lowest state of this charge in an earlier search of many sites, shapes and spins, in r²SCAN and HSE06. Its relaxation is in the meta-GGA r²SCAN, as a closed shell. That state's bonds, charges and core levels are used to choose at most three atoms, within 5.5 Å of the defect. On that structure, r²SCAN, the screened hybrid HSE06 and the GGA PBEsol give each one's binding energy as the difference of two total energies (ΔSCF), without and with a whole core hole. Its electron leaves the cell, the valence electrons relax, and the atoms and the other core electrons are held. The hole has no spin, and there is no spin–orbit coupling. Such an energy holds a constant of the PAW file, so only its shift is given, from a reference in the same supercell. Our own code aligns each cell with the perfect one by its far atoms' core levels, and takes out the potential of a charged defect's images, as Kumagai and Oba's point charges (Phys. Rev. B 89, 195205) in the crystal's calculated static permittivity. Bader charges are from critic2, with the smooth valence density summed in the whole density's basins, so they can differ from all-electron ones. The warm-ups start from neutral atoms' density, which in a charged cell draws a harmless warning from VASP's mixer (BRMIX).", "definitions": "A positive shift is to a higher binding energy. It's that between two peaks of one sample, with one Fermi level, in the limit of few defects. A defect that moves the Fermi level also moves all the peaks together, which isn't counted. A charged defect's own potential is counted, with no screening by free carriers or by a nearby defect of the other sign. The initial-state part is from the Kohn–Sham core level in the ground state, and the screening part is the rest, which is negative where the electrons screen the hole better than at the reference. The final state is the one that an SCF with a closed shell reached, and there are no satellites, widths or intensities. Few atoms lie beside a dilute defect, so a shift doesn't show that its peak could be seen. A small v is a vacancy.", "lab_check": "This method missed its lab check, whose mark was a mean miss of 25%. On 36 shifts of a host's atom with one or two known bonds changed, r²SCAN's mean miss was 0.63 eV, or 56% of the measured shifts' mean size (59% in HSE06 and 52% in PBEsol). Of the 34 that were measured at 0.3 eV or more, it gave 33 the right sign and 1 almost no shift, but it gave the smaller shift of Si–H in silicon the wrong sign. All are lines of O, C, Si, Ge or As, so no metal's line was checked, and none was measured at a lone defect in a bulk crystal. They are of the same bond at a surface, at an interface or in a film, where its strain, screening and charge differ. Our shift was too large in 13 of the 14 where our defect was charged (mostly O–H), and too small in 15 of the 22 where it was neutral. On 6 shifts between two forms of a guest, mostly in heavily doped or implanted samples, r²SCAN's mean miss was 2.55 eV (89%), with every sign right. Most of that miss is from two shifts in SiO₂ between forms of opposite charge, which it made about 2.5 times too large.", "known_error": "In our tests in r²SCAN, a cell about twice as large moved 35 shifts at 16 charged defects by a mean 0.02 eV (1.5% of their mean size) and at most 0.08, and 12 shifts at 6 neutral ones by a mean 0.04 eV (6%) and at most 0.15, at a deep defect in silicon. A cutoff of 600 eV with harder PAW files for the light elements moved 20 shifts by a mean 0.01 eV (0.7%). Like atoms' core levels in the perfect cells differ by up to 0.04 eV, and mostly by under 0.01, so a shift of under 0.1 eV means little. Searching 61 defects again, with three times the random moves, found a lower state at 7 of their 183 stable charges (4%).", "lines": [{"line": "Cl 2p", "atom": "Cl1", "which": "the defect's own Cl", "neighbours_in_r²SCAN": "3 Ga at 2.27 to 2.42 Å and 5 O at 2.84 to 2.92 Å", "Bader_charge_in_r²SCAN_e": -0.64, "against": "the line of Cl_O(+1) in the same crystal", "shift_eV": {"r²SCAN": -0.11, "HSE06": -0.11, "PBEsol": -0.12}, "agreement_between_methods": "The three methods agree on the sign. They span 0.01 eV, or 9% of their mean size.", "parts_in_r²SCAN_eV": {"initial_state": -0.08, "screening": -0.03}, "alignment_and_images_included_in_r²SCAN_eV": 0.01, "reference_sites_in_r²SCAN": [{"neighbours": "3 Ga at 2.27 to 2.39 Å and 5 O at 2.84 to 2.88 Å", "Bader_charge_e": -0.63}]}, {"line": "C 1s", "atom": "C2", "which": "the defect's own C", "neighbours_in_r²SCAN": "1 O at 1.61 Å and 3 Ga at 1.94 to 1.95 Å", "Bader_charge_in_r²SCAN_e": -0.77, "against": "the line of C_i(+4) in the same crystal", "note": "With the hole in the reference the lowest empty level lies only 0.03 eV in r²SCAN above the highest filled one, at this k-point, and the far atoms feel only part of the charge that they do of a hole in the perfect crystal (50% in r²SCAN). So some charge may have fallen towards that hole, or another final state may lie close by, and this shift is less sure.", "shift_eV": {"r²SCAN": -7.8, "HSE06": -8.23}, "no_value": {"PBEsol": "Its reference gave no value. With the core hole, the far atoms feel about half of the usual charge or less, by a rough test of ours. So unless a filled defect level is only polarised, the valence band may have given the defect much of an electron, leaving a hole spread over the cell, whose energy this cell can't give."}, "agreement_between_methods": "The two methods agree on the sign. They span 0.43 eV, or 5% of their mean size.", "parts_in_r²SCAN_eV": {"initial_state": -6.89, "screening": -0.91}, "alignment_and_images_included_in_r²SCAN_eV": -0.84, "reference_sites_in_r²SCAN": [{"neighbours": "3 O at 1.29 to 1.30 Å", "Bader_charge_e": 2.3}]}, {"line": "Ga 2p", "atom": "Ga5", "which": "the Ga whose bonds the defect changes most, or one of several such, which is on or near a site of its own, 1.9 Å from the nearest part of the defect", "neighbours_in_r²SCAN": "4 O at 1.93 to 2.32 Å, 1 C at 1.95 Å and 1 Cl at 2.42 Å", "Bader_charge_in_r²SCAN_e": 1.75, "against": "the line of Ga on the same kind of site in the perfect crystal", "shift_eV": {"r²SCAN": 0.16, "HSE06": 0.14, "PBEsol": 0.16}, "shift_from_the_mean_line_of_all_its_sites_eV": {"r²SCAN": 0.11, "HSE06": 0.09, "PBEsol": 0.09}, "agreement_between_methods": "The three methods agree on the sign. They span 0.02 eV, or 13% of their mean size.", "parts_in_r²SCAN_eV": {"initial_state": 0.5, "screening": -0.34}, "alignment_and_images_included_in_r²SCAN_eV": 0.37, "reference_sites_in_r²SCAN": [{"share": 0.5, "neighbours": "4 O at 1.84 to 1.87 Å", "Bader_charge_e": 1.91, "shift_from_the_mean_eV": 0.04}, {"is_this_atom's": true, "share": 0.5, "neighbours": "6 O at 1.94 to 2.08 Å", "Bader_charge_e": 2.0, "shift_from_the_mean_eV": -0.04}]}], "structure_in_r²SCAN": {"shape": "One Cl lies 0.36 Å from a 3-fold site of O, with 3 Ga at 2.27 to 2.42 Å and 5 O at 2.84 to 2.92 Å. One C lies 0.60 Å from a 3-fold site of O, with 1 O at 1.61 Å and 3 Ga at 1.94 to 1.95 Å. Those two atoms are 3.43 Å apart. The site of O that holds Cl is of kind 3 of 3, which has 3 Ga at 1.84 to 1.94 Å in the perfect crystal. The site of O that holds C is of kind 2 of 3, which has 3 Ga at 1.84 to 1.94 Å in the perfect crystal.", "largest_force_eV_per_Å": 0.03, "triplet_above_the_closed_shell_at_this_structure_and_k_point_eV": 3.21, "nearest_and_most_shifted_atoms": {"columns": "atom, x, y and z (Å from the defect's middle), Bader charge (e), and initial-state shift (eV; C 1s, Cl 2p, Ga 2p and O 1s) from its own site in the perfect crystal, or for one of the defect's own atoms from its reference", "rows": ["Cl1 1.297 0.771 -0.812 -0.64 -0.08", "C2 -1.296 -0.771 0.812 -0.77 -6.89", "O3 -1.658 -0.763 2.382 -1.15 +2.48", "Ga4 -2.199 0.743 0.005 +1.72 +0.08", "Ga5 0.635 -0.992 0.702 +1.75 +0.50", "Ga6 -2.216 -2.292 0.011 +1.71 +0.03", "Ga7 0.337 0.745 -2.868 +1.86 +1.12", "Ga8 0.588 2.453 0.731 +1.96 +0.60", "O9 0.560 0.921 2.007 -1.30 +0.22", "O10 0.564 -2.454 2.039 -1.31 +0.32", "O11 3.466 2.277 -1.868 -1.29 +0.19", "O12 3.455 -0.778 -1.864 -1.29 +0.22", "O13 -3.653 0.801 1.231 -1.30 +0.12", "O14 2.509 -0.804 1.254 -1.30 +0.39", "O15 -3.670 -2.329 1.234 -1.30 +0.10", "O16 2.547 2.348 1.258 -1.31 +0.20", "Ga17 -0.838 -2.342 3.227 +1.90 +0.77", "Ga18 -0.816 0.811 3.220 +1.89 +0.76", "O19 -0.519 -0.822 -2.608 -1.28 +0.67", "O20 -0.512 2.324 -2.709 -1.28 +0.55", "Ga21 -3.847 -0.762 2.548 +1.98 +0.55"]}, "references": {"C_i(+4)": "One C lies between the sites, with 3 O at 1.29 to 1.30 Å. Of the host's other atoms, these have drawn apart: Ga–O from 1.94 to 2.81 Å and Ga–O from 1.94 to 2.80 Å.", "Cl_O(+1)": "One Cl lies 0.37 Å from a 3-fold site of O, with 3 Ga at 2.27 to 2.39 Å and 5 O at 2.84 to 2.88 Å. The site of O that holds Cl is of kind 3 of 3, which has 3 Ga at 1.84 to 1.94 Å in the perfect crystal."}, "primitive_cell_Å": ["0.0000 3.0398 0.0000", "-1.3888 0.0000 5.6410", "6.1283 -1.5199 0.0022"], "supercell_matrix": [[-2, -2, -1], [-4, 1, 0], [1, -1, -2]], "nearest_image_Å": 12.6}, "run_times": ["r²SCAN relaxation in VASP, with core levels and a triplet's single point, 3 runs (170 to 171 atoms): 1,402 to 2,735 s each on 16 vCPUs (AMD EPYC, Intel Xeon).", "r²SCAN relaxation of the perfect cell in VASP, with core levels (170 atoms): 1,010 s on 16 vCPUs (AMD EPYC).", "r²SCAN single point in VASP, and its Bader charges in critic2, 4 runs (170 to 171 atoms): 614 to 802 s each on 16 vCPUs (AMD EPYC).", "r²SCAN single points without a core hole and with each, in VASP, from a semilocal warm-up, 5 runs (170 to 171 atoms): 544 to 2,311 s each on 16 vCPUs (AMD EPYC).", "HSE06 single point without a core hole, in VASP, from a semilocal warm-up, 4 runs (170 to 171 atoms): 1,818 to 3,695 s each on 16 vCPUs (AMD EPYC, Intel Xeon).", "HSE06 single point with a core hole, in VASP, from a semilocal warm-up, 10 runs (170 to 171 atoms): 2,048 to 4,410 s each on 16 vCPUs (AMD EPYC, Intel Xeon).", "PBEsol single points without a core hole and with each, in VASP, from a semilocal warm-up, 5 runs (170 to 171 atoms): 425 to 876 s each on 16 vCPUs (AMD EPYC, Intel Xeon).", "PBEsol single point without a core hole, in VASP, from a semilocal warm-up (170 atoms): 371 s on 16 vCPUs (AMD EPYC)."]}